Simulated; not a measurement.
{"property": "binding of a point defect to a dislocation", "host": "SiC", "host_structure": "4H", "dislocation": "basal 30° Shockley partial", "burgers_vector": "1/3⟨1-100⟩, 1.78 Å long", "line": "⟨11-20⟩", "glide_plane": "(0001)", "core": "Si core", "form": "glide set, with its core atoms paired along the line", "defect": "B in place of C", "series": ["Substitutes for C, and its vacancy, at the basal 30° Shockley partial (Si core) in 4H-SiC, by defect", "B in place of C at the dislocations of 4H-SiC, by dislocation"], "definition": "The defect's energy in the perfect crystal less that at its best place found at the core, each over the same cell without it, so that a positive value means attraction. The defect is defined by the atoms added and removed, and may take any shape. The main value has the Fermi level at the middle of each method's own gap, and on each side the charge that HSE06 makes stable there, among those found. The cores' own bands keep their filling.", "cell": "A periodic cell of 896 atoms, 12.3 Å long along the line, has two straight dislocations of opposite sign, joined by a ribbon of single Shockley stacking fault. Each lies 17 Å from the nearest other, and the cell was strained to cancel its mean stress, except along the line. The two cores are chemically unlike. One dislocation takes the defect.", "method": "Plane-wave PAW DFT in our DFT code, at 0 K, with no vibrations or spin–orbit coupling. Every run has a cutoff of 330 eV (the middle of its fade, and below the program's default for many elements) and Gaussian smearing of 0.01 eV. r²SCAN relaxed the structures, at its own lattice. The values in HSE06 and a dielectric-dependent r²SCAN hybrid (15.1% exact exchange, which is 1/ε∞ in r²SCAN) are single points on those. Each supercell's energy follows our DFT code's search for lower electronic states, magnetic ones included. The reference is a perfect supercell of 896 atoms with the same length along the line. Forces are under 0.02 eV/Å, at the k-point (¼, ¼, ¼). Charged cells have Kumagai and Oba's correction, with r²SCAN's static permittivity (a mean of 10.0), and the two cells are aligned by the potential at the atoms farthest from the cores. A charge counts only where our own test finds its carriers bound to the defect, and not spread through the cell or along a core. A carrier that only a hybrid's own relaxation would trap is missed.", "search": "At the core the learned potential PET-MAD made 68 relaxations, from unlike sites and from random leaps. At each charge of the main search another learned potential relaxed 46 starts. DFT relaxed 18 structures: the lowest of those and some sites picked for their strain or bonding, and at other charges its own lowest and some with a bond opened. The perfect crystal was searched likewise, with 10 in DFT.", "known_errors": "This kind of calculation missed its small check against measurements. In Si, r²SCAN binds neutral O 44% and neutral B 90% more strongly than measured, and neutral Au 53% more weakly, though measurements average over sites. A weaker check of sites, mostly against images of nitride alloys, passed with 9 of 10: in eight cases in GaN, AlN and diamond (four from one experiment) r²SCAN puts the solute on the observed side of the core, as its size alone would, and in GaN it picks the dislocation that gathers more Al, but not the one that gathers more Mg. Binding energies in other hosts, and the charge levels, are unchecked. In 15 repeats, a cell with 1.8 times the atoms changed r²SCAN's binding by 0.025 eV (3%) on average, and by up to 0.08 eV (20%) for a charged dopant in GaAs. In 5, a longer line changed it by 0.016 eV (1%) on average. In 29 random cases, two searches from different seeds, one twice as wide and neither with exchanges of atoms, gave main values within 0.05 eV in 25. For a vacancy and an interstitial in SiC they differed by 0.6 and 0.7 eV (19 and 66%). In 6 cases the energy at some charge differed by over 0.1 eV, so the other charges and the levels are less sure. On 67 bindings in 14 semiconductors, r²SCAN in VASP differed by 0.024 eV (2%) on average, and at most by 0.18 eV (43%), for Cu in InP. That leaves out five in which VASP ended in another spin state, and those in which it gave no value. In 58 tests of r²SCAN, PBEsol and RPBE on small cells, these settings gave forces within 0.5% of those at 600 eV with the default cores.", "charge": {"at_the_core": -1, "in_the_perfect_crystal": -1}, "binding_energy_eV": {"r²SCAN": 0.53, "HSE06": 0.54, "dielectric-dependent r²SCAN hybrid": 0.55}, "agreement": "All find attraction. They span 0.02 eV, or 4% of their mean size.", "by_charge": {"+3": {"r²SCAN at the core": "leaves holes in a band", "r²SCAN in the perfect crystal": "leaves holes in a band"}, "+1": {"r²SCAN at the core": "4 Si at 1.84–2.10 Å, 0.0 μB", "r²SCAN in the perfect crystal": "4 Si at 1.92–1.99 Å, 2.0 μB", "binding_eV": {"r²SCAN": 2.15, "HSE06": 2.59}}, "0": {"r²SCAN at the core": "4 Si at 1.88–1.98 Å, 1.0 μB", "r²SCAN in the perfect crystal": "4 Si at 1.92–1.99 Å, 1.0 μB", "binding_eV": {"r²SCAN": 1.05}}, "−1": {"r²SCAN at the core": "4 Si at 1.90–1.99 Å, 0.0 μB", "r²SCAN in the perfect crystal": "4 Si at 1.91 Å, 0.0 μB", "binding_eV": {"r²SCAN": 0.53, "HSE06": 0.54}}}, "charge_levels": {"about": "Transitions between the charges that count, in eV above the perfect crystal's valence edge, so with no shallow, hydrogen-like ones. HSE06 has only the charges that r²SCAN makes stable in or near its gap, at the core or in the crystal. The core's are given only within the window in which the clean core stays neutral, as judged by the clean array's bands and by opening a bond to trap two carriers.", "r²SCAN": {"crystal's_gap": 2.61, "in_the_perfect_crystal": {"0/−1": 0.35}, "window": [0.44, 2.44], "at_the_core": {"+1/−1": 0.98}, "binding_eV_with_the_Fermi_level_at_the_window's_ends": [1.6, 0.53]}, "HSE06": {"crystal's_gap": 3.14, "in_the_perfect_crystal": {"+1/0": 0.01, "0/−1": 0.59}, "window": [0.72, 2.96], "at_the_core": {"+1/−1": 1.32}, "binding_eV_with_the_Fermi_level_at_the_window's_ends": [1.74, 0.54]}}, "by_place": {"about": "r²SCAN's binding at each unlike place that it relaxed, with the charge −1 there and in the perfect crystal. The crystal has hexagonal and cubic sites, and the reference is the lower, so a place of the other sort includes their difference.", "columns": ["x from the core's middle (Å)", "y", "the clean site's volume (% over the crystal's)", "nearest atoms", "binding (eV)"], "rows": [[-0.3, -2.8, 7.5, "4 Si at 1.90–1.99 Å", 0.53], [-0.3, -2.8, 7.4, "4 Si at 1.90–1.98 Å", 0.43], [1.6, -0.4, 6.8, "4 Si at 1.90–1.96 Å", 0.29], [1.6, -0.4, -0.2, "4 Si at 1.90–1.96 Å", 0.29], [-1.6, -0.4, -2.2, "4 Si at 1.89–1.92 Å", 0.06], [-6.6, -10.5, -0.5, "4 Si at 1.91 Å", 0.04, "between the dislocations"], [1.7, -0.4, -0.2, "4 Si at 1.88–1.92 Å", -0.04], [1.0, 4.7, -3.8, "4 Si at 1.88–1.90 Å", -0.21]]}, "structures_in_r²SCAN": {"about": "Of the main states. Atoms are given in Å from the guest, with z along the line, and at the core y normal to (0001). The crystal's nearest neighbours are 1.89 Å apart. A Löwdin charge depends on its basis, and suits only a comparison of the two places.", "clean_core": {"period_ang": 6.16, "in_6.16_ang_of_line": {"rings_of_3_4_5_or_7_atoms": {"5": 3}, "atoms_without_their_four_usual_neighbours": {"Si bonded to 3 C and 1 Si": 2}}, "shortest_and_longest_bonds_ang": {"Si–C": [1.83, 1.99], "Si–Si": [2.36, 2.36]}, "least_and_greatest_bond_angle_deg": [91, 124]}, "at_the_core": {"ang_from_the_core's_middle": 2.8, "side": "away from the extra half-plane (stretched)", "clean_site's_Voronoi_volume_percent_over_the_crystal's": 7.5, "clean_site's_neighbours": {"Si": 4}, "electron's_potential_energy_at_the_clean_site_over_the_far_atoms'_eV": -0.31, "nearest_atoms": "4 Si at 1.90–1.99 Å", "ang_off_its_site": 0.05, "host_atoms_that_moved_over_0.3_bonds": 0, "Lowdin_charge_e": -1.11, "moment_added_to_the_cell_muB": 0.0, "charge_correction_eV": 0.07, "atoms": ["B 0.00 0.00 0.00", "Si -1.00 0.58 1.51", "Si -0.03 -1.97 0.12", "Si 1.85 0.56 0.38", "Si -1.03 0.58 -1.60", "C 2.76 -0.10 -1.18", "C -1.19 2.47 1.23", "C -0.04 -0.03 -3.07", "C -0.03 -0.04 3.14", "C -0.95 -2.63 -1.43", "C -2.80 -0.09 1.49", "C 1.77 -2.65 0.28", "C -0.95 -2.62 1.66", "C -2.82 -0.10 -1.62", "C 2.08 2.43 0.69", "Si 1.79 0.54 -2.69", "Si 0.41 3.23 0.58", "C 2.74 -0.10 1.93", "C -1.30 2.44 -1.91"]}, "in_the_perfect_crystal": {"nearest_atoms": "4 Si at 1.91 Å", "ang_off_its_site": 0.01, "host_atoms_that_moved_over_0.3_bonds": 0, "Lowdin_charge_e": -1.15, "moment_added_to_the_cell_muB": 0.0, "charge_correction_eV": 0.07, "atoms": ["B 0.00 0.00 0.00", "Si -0.90 0.63 -1.56", "Si -0.90 0.63 1.56", "Si 1.80 0.63 0.00", "Si 0.00 -1.91 0.00", "C 0.00 0.00 -3.11", "C 0.00 0.00 3.11", "C 2.70 0.00 1.55", "C 2.70 0.00 -1.55", "C -2.69 0.00 -1.56", "C -2.69 0.00 1.56", "C 0.90 -2.55 -1.55", "C 0.90 -2.55 1.55", "C -1.79 -2.54 0.00", "C -0.90 2.55 -1.56", "C -0.90 2.55 1.56", "C 1.80 2.55 0.00", "Si 0.00 3.12 0.00"]}}, "run_times": ["r²SCAN relaxation of the host alone in the dipole's cell, with a search for lower electronic states, in our DFT code (896 atoms): 552 s on 32 vCPUs (AMD EPYC).", "a search of a defect's sites and shapes, with the learned potential PET-MAD, 2 runs (896 atoms): 316 to 481 s each on 16 vCPUs (AMD EPYC).", "r²SCAN relaxation of the defect in the dipole's cell, with a search for lower electronic states, in our DFT code, 16 runs (896 atoms): 634 to 1,653 s each on 32 vCPUs (AMD EPYC).", "relaxations with a learned potential, and not DFT, 8 runs (896 atoms): 8 to 21 s each on one shared H100.", "r²SCAN relaxation of the defect in the dipole's cell, with a search for lower electronic states, in our DFT code, 2 runs (896 atoms): 35 to 86 s each on one H100.", "HSE06 single point of the defect in the dipole's cell, with a search for lower electronic states, in our DFT code (896 atoms): 66 s on one H100.", "HSE06 single point of the host alone in the dipole's cell, with a search for lower electronic states, in our DFT code (896 atoms): 57 s on one H200.", "HSE06 single point of the defect in the dipole's cell, with a search for lower electronic states, in our DFT code (896 atoms): 56 s on one H200.", "r²SCAN relaxation of carriers that the clean core traps, in the dipole's cell, with a search for lower electronic states, in our DFT code, 2 runs (896 atoms): 548 to 551 s each on 32 vCPUs (AMD EPYC).", "HSE06 single point of carriers that the clean core traps, in the dipole's cell, with a search for lower electronic states, in our DFT code (896 atoms): 56 s on one H200.", "dielectric-dependent r²SCAN hybrid single point of the defect in the dipole's cell, with a search for lower electronic states, in our DFT code (896 atoms): 88 s on one H100.", "dielectric-dependent r²SCAN hybrid single point of the host alone in the dipole's cell, with a search for lower electronic states, in our DFT code (896 atoms): 78 s on one H200.", "r²SCAN relaxation of the host alone in the perfect supercell, with a search for lower electronic states, in our DFT code (896 atoms): 455 s on 32 vCPUs (AMD EPYC).", "r²SCAN relaxation of the defect in the perfect supercell, with a search for lower electronic states, in our DFT code, 8 runs (896 atoms): 680 to 6,007 s each on 32 vCPUs (AMD EPYC).", "r²SCAN relaxation of the defect in the perfect supercell, with a search for lower electronic states, in our DFT code, 2 runs (896 atoms): 106 to 205 s each on one H100.", "HSE06 single point of the defect in the perfect supercell, with a search for lower electronic states, in our DFT code, 3 runs (896 atoms): 59 to 184 s each on one H200.", "HSE06 single point of the host alone in the perfect supercell, with a search for lower electronic states, in our DFT code (896 atoms): 61 s on one H200.", "dielectric-dependent r²SCAN hybrid single point of the defect in the perfect supercell, with a search for lower electronic states, in our DFT code (896 atoms): 90 s on one H100.", "dielectric-dependent r²SCAN hybrid single point of the host alone in the perfect supercell, with a search for lower electronic states, in our DFT code (896 atoms): 88 s on one H100."]}